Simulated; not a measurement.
{"formula": "C10H4AgN2S8", "space_group": "Pnnm", "property": "electric field gradients and quadrupole couplings", "method": {"name": "r²SCAN+rVV10", "program": "dft", "known_error": "In our tests on 74 crystals, 83 quadrupole couplings of various elements lay typically 10% from the measured ones, and within 25% four times in five, though small ones can be far off."}, "notes": ["The gradients are for atoms at rest. Vzz is the tensor's principal value of largest size. A coupling is the size of eQVzz/h, for the isotope's tabulated quadrupole moment Q (Stone, IAEA, INDC(NDS)-0833, 2021). A site's number counts its element's sites in the structure's order.", "Our tests had no ²H, and no ¹⁴N in a molecule. Where water or a CH₃, NH₃ or NH₄ group turns, a measured coupling is an average, and can be far smaller."], "caution": "Some of these results are doubtful; see the notes after them.", "structure": {"cell": {"a": 4.081, "b": 20.62, "c": 8.627}, "sites": [["Ag", "2a", 0, 0, 0], ["C", "4g", 0.063, 0.2548, 0], ["C", "4g", 0.3101, 0.9216, 0], ["C", "4g", 0.4091, 0.5283, 0], ["C", "8h", 0.101, 0.6303, 0.079], ["N", "4g", 0.4827, 0.8766, 0], ["H", "4g", 0.1724, 0.7704, 0], ["H", "4g", 0.2584, 0.2187, 0], ["S", "8h", 0.0919, 0.3054, 0.1727], ["S", "8h", 0.2114, 0.0662, 0.3291]], "relaxed_in": "r²SCAN+rVV10", "starting_structure": "a measured one from the Crystallography Open Database"}, "values": {"sites": {"Ag": {"Vzz_1e21_V_per_m2": -34.8, "asymmetry": 0.22}, "C1": {"Vzz_1e21_V_per_m2": 3.53, "asymmetry": 0.9}, "C2": {"Vzz_1e21_V_per_m2": -6.24, "asymmetry": 0.03}, "C3": {"Vzz_1e21_V_per_m2": 1.9, "asymmetry": 0.09}, "C4": {"Vzz_1e21_V_per_m2": 1.21, "asymmetry": 0.48}, "N": {"Vzz_1e21_V_per_m2": -8.71, "asymmetry": 0.07, "Vzz_axis": "towards a neighbouring C", "isotope": "14N", "quadrupole_coupling_size_MHz": 4.31, "highest_NQR_line_MHz": 3.3}, "H1": {"Vzz_1e21_V_per_m2": 2.65, "asymmetry": 0.06, "isotope": "2H", "quadrupole_coupling_size_MHz": 0.183, "highest_NQR_line_MHz": 0.14}, "H2": {"Vzz_1e21_V_per_m2": 2.52, "asymmetry": 0.04, "isotope": "2H", "quadrupole_coupling_size_MHz": 0.174, "highest_NQR_line_MHz": 0.133}, "S1": {"Vzz_1e21_V_per_m2": -24.6, "asymmetry": 0.75, "isotope": "33S", "quadrupole_coupling_size_MHz": 41.3, "highest_NQR_line_MHz": 22.5}, "S2": {"Vzz_1e21_V_per_m2": 18.8, "asymmetry": 0.87, "isotope": "33S", "quadrupole_coupling_size_MHz": 31.5, "highest_NQR_line_MHz": 17.6}}}, "ground_state": {"method": "r²SCAN+rVV10", "program": "dft", "energy_above_hull_meV_per_atom": 404, "magnetic_order": "none"}, "notes_on_the_results": {"notes": ["Among the atoms of N, Vzz lies along 2 different directions.", "By Löwdin's projections, N's p orbital along the axis of Vzz holds 1.50 electrons, and the two across it 1.16 each on average. These counts move charge from anions to cations, so they compare only between sites with like neighbours, and to about 0.03 electron. In our tests such counts followed large changes of a gradient, but not always those of about 10%.", "At Ag, C1, C2, C3, C4, H1, H2, S1 and S2, a coarser mesh of k-points may change the gradient by up to a quarter, or by 0.04 × 10²¹ V/m² where it is small.", "Where the asymmetry is near 1, Vzz's sign and axis say little.", "The remaining notes are on the crystal's structure and ground state.", "The ground state's Fermi level lies about 0.4 eV below a gap of about 1.3 eV, with 2 holes between them for every 50 atoms."]}, "run_times": {"this_property": ["r²SCAN+rVV10 single point with electric field gradients, 2 runs (50 atoms): 59 s (80 k-points) and 64 s (140 k-points) on 16 vCPUs (Intel Xeon).", "r²SCAN+rVV10 single point (50 atoms, 120 k-points): 65 s on 16 vCPUs (Intel Xeon).", "Together these used 50 vCPU-minutes."]}}